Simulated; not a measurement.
{"formula": "BaCO3", "space_group": "Pnma", "property": "point defect", "of": {"defect": "interstitial Li"}, "method": {"name": "HSE06 supercell at one k-point, with the atoms held where r²SCAN left them after a search in PBEsol, and corrected for its size", "program": "VASP 6.6.1, with our DFT code for the band gap and the permittivities, and pydefect 0.10.1 for the correction", "known_error": "This sort of defect wasn't checked systematically, but donors' levels deeper than 0.1 eV were 0.3 eV from measured ones on average, and anion vacancies' 0.5 eV."}, "notes": ["Charges from +1 to −1 were calculated, in a supercell of 80 atoms whose images lie 11.0 Å apart. There, at one mean-value k-point, away from Γ, VASP relaxed six defect structures with PBEsol, and then, with r²SCAN, the best at each charge that the defect held. A relaxation stops, often at its first step in the second functional, once it is predicted to gain under 4 meV more in the first or 8 meV in the second, and that gain is counted. One that runs out of steps may have up to 50 meV left. The size correction (after Kumagai and Oba) uses a static permittivity of 6.9 to 7.8 by axis.", "Only its likeliest places were calculated, so a lower one may have been missed. Only the nearest neighbours are listed, so longer bonds may be left out.", "The remaining notes are on the crystal's structure and ground state.", "The gap in r²SCAN is typically 20 to 30% too narrow, by our tests."], "caution": "Some of these results are doubtful; see the notes after them.", "structure": {"cell": {"a": 6.396, "b": 5.332, "c": 8.948}, "sites": [["Ba", "4c", 0.2458, 0.25, 0.0838], ["C", "4c", 0.0823, 0.25, 0.7441], ["O", "4c", 0.0892, 0.25, 0.6001], ["O", "8d", 0.0825, 0.0406, 0.8163]], "relaxed_in": "r²SCAN", "starting_structure": "a measured one from the Crystallography Open Database"}, "values": {"host_band_gap_eV": 6.27, "stable_charges": [1, 0], "further_charges_may_be_stable": true, "transition_levels": [{"charges": "+1/0", "above_valence_band_eV": null, "below_conduction_band_eV": null}]}, "ground_state": {"method": "r²SCAN", "program": "our DFT code", "energy_above_hull_meV_per_atom": 0, "magnetic_order": "none"}, "notes_on_the_results": {"notes": ["VASP then ran HSE06 on two of the defect's structures and on the perfect cell, with the atoms held. Those are the states that were stable in r²SCAN or might become so, and the hybrid hasn't tested any other charge. The valence-band top is the perfect cell's highest level, moved by r²SCAN's step from its k-point to the true top, and the gap of 6.3 eV is HSE06's by our DFT code.", "As the Fermi level rises through the gap, the defect's charge goes from +1 to 0. (+1/0) isn't settled: at a charge of 0, the study in r²SCAN, with self-interaction taken out, traps its electron, and the hybrid binds it less than that study does, and by under 0.6 eV if at all, on a structure from that study. It isn't known whether the defect can turn negative.", "Counting from the valence-band top, the study from r²SCAN's energies, in the same gap, has (+1/0) at 4.73 eV. That study's energy at a charge of 0 isn't plain r²SCAN's, whose self-interaction tends to spread a carrier. The trapped electron's energy is taken from its orbital, as calculated in the same structure without that carrier. Not all of that study's levels are settled.", "At a charge of +1, it has 3 O at 1.85 Å.", "With self-interaction taken out, the study in r²SCAN traps an electron 1.55 eV from the conduction-band bottom, at a charge of 0. Methods can differ by half an eV or more on such a carrier, even on one structure.", "These further numbers aren't settled. A state at a charge of 0 isn't counted, since a carrier is bound less than in r²SCAN with its self-interaction taken out. If it is counted, then by HSE06's own states, at +1 and 0, (+1/0) lies 0.43 eV below the conduction-band bottom.", "No starting structure put a second electron into the first one's distortion, so a state with two may lie lower than any here, which would deepen its level or add one.", "HSE06 often makes so wide a gap too narrow, by a few tenths of an eV or, in the widest, by over 2 eV, so levels may lie further from one edge or both than is given, and one just inside the true gap may be missed."]}, "run_times": {"this_property": ["Our DFT code, r²SCAN single point (20 atoms, 36 k-points): 11 s on 4 vCPUs (AMD EPYC).", "Our DFT code, HSE06 single point (20 atoms, 24 k-points): 39 s on 16 vCPUs (AMD EPYC).", "Our DFT code, r²SCAN single point with band energies (20 atoms, 90 k-points, bands at 4 k-points): 13 s on 4 vCPUs (AMD EPYC).", "Our DFT code, r²SCAN DFPT Γ-point phonons, permittivity and Born charges with their ground state (20 atoms, 36 k-points, further k-points of its own for the field's response): 31 s on 16 vCPUs (AMD EPYC).", "pydefect, finite-size charge corrections, 12 runs: 2 to 3 s each on 4 vCPUs, summing to 27 s.", "Its runs, timed or not, include those on the perfect crystal, and the semilocal search for the defect's structures."]}}